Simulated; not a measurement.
{"formula": "Ni3Pb2S2", "space_group": "R-3m", "property": "relaxed structure and formation energy", "method": {"name": "r²SCAN", "program": "dft", "known_error": "On compounds other than oxides and halides in our tests, it missed measured formation enthalpies by 0.06 eV per atom and volumes by 1.6% on average. Its competing phases and elements may have used any of our builds. Put on one zero, their energies agreed within 0.13 meV per atom in nine of ten, but about one magnetic run in fifty ended in another state."}, "notes": ["The values with spin–orbit coupling rest on a further run, with no atom moved. All the others leave it out. In our tests on four compounds of Pb, formation energies lay 0.12 eV per atom below measured enthalpies on average without the coupling, and 0.03 below with it.", "The hull is built from a list of measured and predicted phases of these elements, in the same method. Most of those were relaxed by a learned potential and then loosely by DFT, which in a few left the potential's cell as it was.", "In our tests the cohesive energies of 22 transition metals missed by 0.4 eV per atom on average, and a compound carries its elements' errors in proportion.", "Without spin–orbit coupling, which lowers free atoms of Tl, Pb, Bi and Po, the cohesive energy is too high.", "The states at the Fermi level are averaged over about 0.1 eV.", "A label such as Pb1 counts that element's sites, in the structure's order.", "The formation energy is relative to ferromagnetic fcc Ni, fcc Pb and orthorhombic S₈."], "values": {"formation_energy_eV_per_atom": -0.376, "energy_above_hull_meV_per_atom": 4, "cohesive_energy_eV_per_atom": 4.02, "band_gap_eV": 0.0, "states_at_fermi_level_per_eV_per_atom": 0.46, "unenhanced_sommerfeld_coefficient_mJ_per_K2_per_mol_of_atoms": 1.08, "density_g_per_cm3": 8.73, "volume_Å3_per_atom": 17.79, "magnetic_order": "none", "formation_energy_with_spin_orbit_eV_per_atom": -0.346, "band_gap_with_spin_orbit_eV": 0.0, "states_at_fermi_level_with_spin_orbit_per_eV_per_atom": 0.49, "dimensions_of_bonding": 3, "is_polar": false, "nearest_neighbours_Å": {"Ni–S": 2.17, "Ni–Pb": 2.79}, "neighbours": {"Ni": "2 S at 2.17 Å (180° apart), 4 Pb (2 at 2.79 and 2 at 2.82 Å) and 4 Ni at 2.82 Å", "Pb1": "6 Ni at 2.79 Å and 6 S at 3.36 Å [2 more S at 3.70 Å]", "Pb2": "6 Ni at 2.82 Å and 2 S at 3.10 Å [6 more S at 3.55 Å]", "S": "3 Ni at 2.17 Å and 4 Pb (1 at 3.10 and 3 at 3.36 Å)"}, "shortest_distances_of_other_pairs_Å": {"Pb–Pb": 3.96}, "lowest_mixture_of_other_formulas": [{"formula": "PbS", "space_group": "Fm-3m", "share_of_atoms": 0.571, "formation_energy_eV_per_atom": -0.666, "structure_is_from": "the Materials Project"}, {"formula": "Ni", "share_of_atoms": 0.429}], "energy_above_that_mixture_meV_per_atom": 4}, "measured": ["Measured at an unlisted temperature: a = 5.576 Å and c = 13.658 Å (Peacock and McAndrew, American Mineralogist 35, 425, 1950; COD 9000048). The relaxed volume is 1.6% larger. In the measured cell, the relaxed fractional coordinates put every atom within 0.18 Å of its measured place. One Pb atom's 2 nearest S in the measured crystal lie at a mean of 2.94 Å, and in the relaxed one the same atoms lie at a mean of 3.10 Å. One Ni atom's 2 nearest S in the measured crystal lie at a mean of 2.28 Å, and in the relaxed one the same atoms lie at a mean of 2.17 Å. Either the calculation or the measurement may be at fault, since published coordinates are often much less sure than the cell.", "Measured: density 8.867 g/cm³ (β, shandite, X-ray).", "Measured: density 8.867 g/cm³ (shandite (β), 298 K, X-ray density).", "Measured: density 8.86 g/cm³ (shandite, calculated from lattice constants, X-ray).", "Measured: volume 17.51 Å³/atom (diffraction)."], "structure": {"cell": {"a": 5.635, "c": 13.581}, "sites": [["Ni", "9d", 0.5, 0, 0.5], ["Pb", "3a", 0, 0, 0], ["Pb", "3b", 0, 0, 0.5], ["S", "6c", 0, 0, 0.2721]], "relaxed_in": "r²SCAN", "before_relaxation": {"source": "a measured one from the Crystallography Open Database", "space_group": "R-3m", "cell": {"a": 5.576, "c": 13.658}, "sites": [["Ni", "9d", 0.5, 0, 0.5], ["Pb", "3a", 0, 0, 0], ["Pb", "3b", 0, 0, 0.5], ["S", "6c", 0, 0, 0.285]]}}, "notes_on_the_results": {"notes": ["DFT reaches this structure both by itself and after a learned potential has taken the relaxation's first steps. No distortion of lower symmetry was looked for, except any that an order of spins or orbitals brings, so the crystal may be unstable against one.", "Through its 6 S, Pb1 shares edges with 6 Pb, and corners with 6 Pb (Pb–S–Pb 76°). Through its 2 S, Pb2 shares corners with 6 Pb (Pb–S–Pb 76°). That count leaves out Ni.", "Learned potentials relaxed some other structures of this formula and put them higher, and DFT didn't calculate them, so one may still be lower. The nearest is in space group I2_13, and is estimated to lie about 10 meV per atom higher.", "The relaxed crystal is itself among the listed phases, one from the Materials Project, and the Materials Project or the COD lists a sample in its space group.", "No lower state came from starting with parallel spins."]}, "run_times": {"relaxation_and_ground_state": ["r²SCAN single point, 6 runs (7 atoms): from 7 s (7×7×7 k-mesh, light settings) to 12 s (7×7×7 k-mesh, spin-polarised, light settings) on 4 vCPUs (AMD EPYC), summing to 55 s.", "r²SCAN relaxation, 3 runs (7 atoms, 5 steps): from 11 s (7×7×7 k-mesh) to 21 s (5×5×5 k-mesh, spin-polarised) on 4 vCPUs (AMD EPYC), summing to 47 s.", "r²SCAN single point with band energies (7 atoms, 7×7×7 k-mesh, bands at 189 k-points): 20 s on 4 vCPUs (AMD EPYC).", "r²SCAN single point with density of states (7 atoms, 175 k-points, 1,400-point k-mesh for the density of states): 12 s on 4 vCPUs (AMD EPYC).", "r²SCAN+SOC single point with density of states (7 atoms, 175 k-points, 1,400-point k-mesh for the density of states): 16 s on 16 vCPUs (AMD EPYC).", "Together these used 13 vCPU-minutes."]}}